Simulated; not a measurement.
{"material": "amorphous Ta₀.₆Ti₀.₄O₁.₆₇N₀.₄₂ on GaN", "family": "amorphous insulators on GaN and silicon carbide", "design": {"channel": "GaN", "host": "Ta", "guest": "Ti", "share": 0.4, "nitrogen": 0.2}, "what": "one periodic stack of amorphous Ta₀.₆Ti₀.₄O₁.₆₇N₀.₄₂ and GaN(0001), with two interfaces", "formula": "Ga120Ta21Ti14H18N137O64", "method": "Quenched from the melt with the learned potential PET-MAD, and partly relaxed in r²SCAN with the channel's inner planes held. The barriers use this stack's line-up, HSE06 edges for the channel, and dielectric-dependent PBE0 edges for the vibrating glass. The channel is two mirrored halves, whose backs are capped with hydrogen and face each other across a gap.", "check_against_measurements": {"summary": "Barriers for holes were compared with 18 photoemission values from three groups, mostly of simple oxides on GaN. A change of insulator within one group's values was 0.63 eV off, against 1.03 eV for predicting no change, but among the metal oxides alone it was hardly better than predicting no change. Barriers for electrons failed the same check (1.6 eV off, no better than no change), and oxynitrides, the interface's own dipole and the other properties are unchecked.", "properties": {"barrier for holes": {"bar": "missed, with an error in a change of 0.63 eV, where 0.5 was allowed and predicting no change gives 1.03", "least_change_taken_as_resolved": "0.65 eV"}}, "failed": {"barrier for electrons": "an error in a change of 1.63 eV, against a bar of 0.50 and 1.60 for predicting no change"}}, "known_limit": "Against 12 measured cases on GaN and SiC, ten of this method's conduction edges were within about 0.8 eV, as often high as low. MgO's was about 3 eV too low, and that of an oxide of Al and Ti 1.5 eV too high. So a change in the barrier for electrons between insulators was no better than predicting none.", "caveats": ["By our own rule, a cell is partly crystallised if its cations' strongest Bragg peak is over half a perfect crystal's. Glassy ones have 0.15 to 0.4 of it, and some lie between.", "The hybrid's gaps of these glasses can miss those of real films by about 2 eV either way. Silica's is 9.9 eV against a measured 8.9 (Afanas'ev and Stesmans, 2000), and MgO's barriers on GaN are 2.3 eV for holes and 0.1 for electrons, against a measured 1.2 and 2.8 (Supardan and colleagues, 2019)."], "against_photoemission": "This very pair wasn't compared. In the check's Ta₂O₅ on GaN, the insulator's conduction edge over the channel's valence edge is 0.78 eV above one group's measured value, and the barrier for holes is 0.44 eV above one group's measured value. Nitrogen moves the valence edge, and this design may miss by another amount.", "quench_ps": 13.8, "partly_crystallised": false, "strongest_bragg_peak_of_the_cations": 0.251, "barriers_ev": {"electrons": 0.798, "holes": 0.156}, "r2scan_gap_at_one_k_point_ev": 2.101, "largest_force_left_ev_angstrom": 0.095, "structure_from_learned_potential": {"lattice_angstrom": [[9.567, 5.524, 0.0], [-9.567, 5.524, 0.0], [0.0, 0.0, 46.449]], "sites_fractional": [["Ga", 0.9945, 0.5013, 0.6035], ["Ga", 0.1697, 0.8403, 0.5974], ["Ga", 0.0018, 0.0082, 0.6043], ["Ga", 0.1665, 0.3431, 0.6014], ["Ga", 0.341, 0.6741, 0.6076], ["Ga", 0.3297, 0.1652, 0.6024], ["Ga", 0.4936, 0.4996, 0.6054], ["Ga", 0.6693, 0.8365, 0.6055], ["Ga", 0.5015, 0.0035, 0.6022], ["Ga", 0.6611, 0.3315, 0.6068], ["Ga", 0.8326, 0.6703, 0.6052], ["Ga", 0.8363, 0.1708, 0.6034], ["N", 0.1692, 0.6702, 0.5922], ["N", 0.3364, 0.0029, 0.5876], ["N", 0.166, 0.1738, 0.5898], ["N", 0.3349, 0.5092, 0.5895], ["N", 0.5036, 0.8364, 0.5907], ["N", 0.4968, 0.3339, 0.5912], ["N", 0.6637, 0.6663, 0.5915], ["N", 0.8335, 0.0017, 0.5901], ["N", 0.6681, 0.171, 0.5907], ["N", 0.8259, 0.5012, 0.5913], ["N", 0.0011, 0.8386, 0.5903], ["N", 0.9987, 0.3389, 0.5882], ["Ga", 0.1678, 0.6652, 0.5483], ["Ga", 0.335, 0.0014, 0.5463], ["Ga", 0.1662, 0.1675, 0.5479], ["Ga", 0.3343, 0.5019, 0.5481], ["Ga", 0.5005, 0.8328, 0.5487], ["Ga", 0.5003, 0.3342, 0.5488], ["Ga", 0.6657, 0.6665, 0.5491], ["Ga", 0.8328, 1.0, 0.5483], ["Ga", 0.6675, 0.1681, 0.5484], ["Ga", 0.8314, 0.4997, 0.5489], ["Ga", 0.9984, 0.8338, 0.5476], ["Ga", 0.9996, 0.3336, 0.5473], ["N", 0.0, 0.5, 0.5344], ["N", 0.1667, 0.8333, 0.5344], ["N", 0.0, 0.0, 0.5344], ["N", 0.1667, 0.3333, 0.5344], ["N", 0.3333, 0.6667, 0.5344], ["N", 0.3333, 0.1667, 0.5344], ["N", 0.5, 0.5, 0.5344], ["N", 0.6667, 0.8333, 0.5344], ["N", 0.5, 0.0, 0.5344], ["N", 0.6667, 0.3333, 0.5344], ["N", 0.8333, 0.6667, 0.5344], ["N", 0.8333, 0.1667, 0.5344], ["Ga", 0.0, 0.5, 0.4922], ["Ga", 0.1667, 0.8333, 0.4922], ["Ga", 0.0, 0.0, 0.4922], ["Ga", 0.1667, 0.3333, 0.4922], ["Ga", 0.3333, 0.6667, 0.4922], ["Ga", 0.3333, 0.1667, 0.4922], ["Ga", 0.5, 0.5, 0.4922], ["Ga", 0.6667, 0.8333, 0.4922], ["Ga", 0.5, 0.0, 0.4922], ["Ga", 0.6667, 0.3333, 0.4922], ["Ga", 0.8333, 0.6667, 0.4922], ["Ga", 0.8333, 0.1667, 0.4922], ["N", 0.1667, 0.6667, 0.4784], ["N", 0.3333, 1.0, 0.4784], ["N", 0.1667, 0.1667, 0.4784], ["N", 0.3333, 0.5, 0.4784], ["N", 0.5, 0.8333, 0.4784], ["N", 0.5, 0.3333, 0.4784], ["N", 0.6667, 0.6667, 0.4784], ["N", 0.8333, 1.0, 0.4784], ["N", 0.6667, 0.1667, 0.4784], ["N", 0.8333, 0.5, 0.4784], ["N", 0.0, 0.8333, 0.4784], ["N", 1.0, 0.3333, 0.4784], ["Ga", 0.1667, 0.6667, 0.4363], ["Ga", 0.3333, 1.0, 0.4363], ["Ga", 0.1667, 0.1667, 0.4363], ["Ga", 0.3333, 0.5, 0.4363], ["Ga", 0.5, 0.8333, 0.4363], ["Ga", 0.5, 0.3333, 0.4363], ["Ga", 0.6667, 0.6667, 0.4363], ["Ga", 0.8333, 1.0, 0.4363], ["Ga", 0.6667, 0.1667, 0.4363], ["Ga", 0.8333, 0.5, 0.4363], ["Ga", 0.0, 0.8333, 0.4363], ["Ga", 1.0, 0.3333, 0.4363], ["N", 0.0, 0.5, 0.4225], ["N", 0.1667, 0.8333, 0.4225], ["N", 0.0, 0.0, 0.4225], ["N", 0.1667, 0.3333, 0.4225], ["N", 0.3333, 0.6667, 0.4225], ["N", 0.3333, 0.1667, 0.4225], ["N", 0.5, 0.5, 0.4225], ["N", 0.6667, 0.8333, 0.4225], ["N", 0.5, 0.0, 0.4225], ["N", 0.6667, 0.3333, 0.4225], ["N", 0.8333, 0.6667, 0.4225], ["N", 0.8333, 0.1667, 0.4225], ["Ga", 0.0, 0.5, 0.3804], ["Ga", 0.1667, 0.8333, 0.3804], ["Ga", 0.0, 0.0, 0.3804], ["Ga", 0.1667, 0.3333, 0.3804], ["Ga", 0.3333, 0.6667, 0.3804], ["Ga", 0.3333, 0.1667, 0.3804], ["Ga", 0.5, 0.5, 0.3804], ["Ga", 0.6667, 0.8333, 0.3804], ["Ga", 0.5, 0.0, 0.3804], ["Ga", 0.6667, 0.3333, 0.3804], ["Ga", 0.8333, 0.6667, 0.3804], ["Ga", 0.8333, 0.1667, 0.3804], ["N", 0.1667, 0.6667, 0.3666], ["N", 0.3333, 1.0, 0.3666], ["N", 0.1667, 0.1667, 0.3666], ["N", 0.3333, 0.5, 0.3666], ["N", 0.5, 0.8333, 0.3666], ["N", 0.5, 0.3333, 0.3666], ["N", 0.6667, 0.6667, 0.3666], ["N", 0.8333, 1.0, 0.3666], ["N", 0.6667, 0.1667, 0.3666], ["N", 0.8333, 0.5, 0.3666], ["N", 0.0, 0.8333, 0.3666], ["N", 1.0, 0.3333, 0.3666], ["H", 0.3333, 1.0, 0.3447], ["H", 0.1667, 0.1667, 0.3447], ["H", 0.3333, 0.5, 0.3447], ["H", 0.5, 0.8333, 0.3447], ["H", 0.6667, 0.6667, 0.3447], ["H", 0.6667, 0.1667, 0.3447], ["H", 0.8333, 0.5, 0.3447], ["H", 0.0, 0.8333, 0.3447], ["H", 1.0, 0.3333, 0.3447], ["Ga", 0.9968, 0.4922, 0.0009], ["Ga", 0.1705, 0.8351, 0.0001], ["Ga", 0.002, 0.9984, 0.0018], ["Ga", 0.1687, 0.3333, 0.0006], ["Ga", 0.3346, 0.6651, 0.9999], ["Ga", 0.3343, 0.1662, 0.9993], ["Ga", 0.5052, 0.5015, 0.9985], ["Ga", 0.6677, 0.8298, 0.9988], ["Ga", 0.5025, 0.9992, 0.0004], ["Ga", 0.6656, 0.3303, 0.0014], ["Ga", 0.8367, 0.6654, 0.0013], ["Ga", 0.831, 0.1607, 0.0005], ["N", 0.1651, 0.6633, 0.0128], ["N", 0.3365, 0.0012, 0.0141], ["N", 0.1688, 0.168, 0.014], ["N", 0.3384, 0.501, 0.0132], ["N", 0.5013, 0.8292, 0.0136], ["N", 0.4997, 0.3333, 0.0129], ["N", 0.6695, 0.6666, 0.014], ["N", 0.8329, 0.9957, 0.0135], ["N", 0.6667, 0.1643, 0.0148], ["N", 0.8342, 0.4975, 0.0142], ["N", 0.0033, 0.8312, 0.0144], ["N", 0.9986, 0.3273, 0.0143], ["Ga", 0.1666, 0.6665, 0.0556], ["Ga", 0.3341, 0.0006, 0.0559], ["Ga", 0.1675, 0.1673, 0.0559], ["Ga", 0.3347, 0.5006, 0.0556], ["Ga", 0.5005, 0.8327, 0.0557], ["Ga", 0.4996, 0.3335, 0.0555], ["Ga", 0.6666, 0.6669, 0.0558], ["Ga", 0.8328, 0.9991, 0.0558], ["Ga", 0.6666, 0.1661, 0.0563], ["Ga", 0.8336, 0.4998, 0.0562], ["Ga", 0.0006, 0.8328, 0.0562], ["Ga", 0.9997, 0.3322, 0.0561], ["N", 0.0, 0.5, 0.0697], ["N", 0.1667, 0.8333, 0.0697], ["N", 0.0, 0.0, 0.0697], ["N", 0.1667, 0.3333, 0.0697], ["N", 0.3333, 0.6667, 0.0697], ["N", 0.3333, 0.1667, 0.0697], ["N", 0.5, 0.5, 0.0697], ["N", 0.6667, 0.8333, 0.0697], ["N", 0.5, 0.0, 0.0697], ["N", 0.6667, 0.3333, 0.0697], ["N", 0.8333, 0.6667, 0.0697], ["N", 0.8333, 0.1667, 0.0697], ["Ga", 0.0, 0.5, 0.1118], ["Ga", 0.1667, 0.8333, 0.1118], ["Ga", 0.0, 0.0, 0.1118], ["Ga", 0.1667, 0.3333, 0.1118], ["Ga", 0.3333, 0.6667, 0.1118], ["Ga", 0.3333, 0.1667, 0.1118], ["Ga", 0.5, 0.5, 0.1118], ["Ga", 0.6667, 0.8333, 0.1118], ["Ga", 0.5, 0.0, 0.1118], ["Ga", 0.6667, 0.3333, 0.1118], ["Ga", 0.8333, 0.6667, 0.1118], ["Ga", 0.8333, 0.1667, 0.1118], ["N", 0.1667, 0.6667, 0.1256], ["N", 0.3333, 1.0, 0.1256], ["N", 0.1667, 0.1667, 0.1256], ["N", 0.3333, 0.5, 0.1256], ["N", 0.5, 0.8333, 0.1256], ["N", 0.5, 0.3333, 0.1256], ["N", 0.6667, 0.6667, 0.1256], ["N", 0.8333, 1.0, 0.1256], ["N", 0.6667, 0.1667, 0.1256], ["N", 0.8333, 0.5, 0.1256], ["N", 0.0, 0.8333, 0.1256], ["N", 1.0, 0.3333, 0.1256], ["Ga", 0.1667, 0.6667, 0.1677], ["Ga", 0.3333, 1.0, 0.1677], ["Ga", 0.1667, 0.1667, 0.1677], ["Ga", 0.3333, 0.5, 0.1677], ["Ga", 0.5, 0.8333, 0.1677], ["Ga", 0.5, 0.3333, 0.1677], ["Ga", 0.6667, 0.6667, 0.1677], ["Ga", 0.8333, 1.0, 0.1677], ["Ga", 0.6667, 0.1667, 0.1677], ["Ga", 0.8333, 0.5, 0.1677], ["Ga", 0.0, 0.8333, 0.1677], ["Ga", 1.0, 0.3333, 0.1677], ["N", 0.0, 0.5, 0.1815], ["N", 0.1667, 0.8333, 0.1815], ["N", 0.0, 0.0, 0.1815], ["N", 0.1667, 0.3333, 0.1815], ["N", 0.3333, 0.6667, 0.1815], ["N", 0.3333, 0.1667, 0.1815], ["N", 0.5, 0.5, 0.1815], ["N", 0.6667, 0.8333, 0.1815], ["N", 0.5, 0.0, 0.1815], ["N", 0.6667, 0.3333, 0.1815], ["N", 0.8333, 0.6667, 0.1815], ["N", 0.8333, 0.1667, 0.1815], ["Ga", 0.0, 0.5, 0.2237], ["Ga", 0.1667, 0.8333, 0.2237], ["Ga", 0.0, 0.0, 0.2237], ["Ga", 0.1667, 0.3333, 0.2237], ["Ga", 0.3333, 0.6667, 0.2237], ["Ga", 0.3333, 0.1667, 0.2237], ["Ga", 0.5, 0.5, 0.2237], ["Ga", 0.6667, 0.8333, 0.2237], ["Ga", 0.5, 0.0, 0.2237], ["Ga", 0.6667, 0.3333, 0.2237], ["Ga", 0.8333, 0.6667, 0.2237], ["Ga", 0.8333, 0.1667, 0.2237], ["N", 0.1667, 0.6667, 0.2374], ["N", 0.3333, 1.0, 0.2374], ["N", 0.1667, 0.1667, 0.2374], ["N", 0.3333, 0.5, 0.2374], ["N", 0.5, 0.8333, 0.2374], ["N", 0.5, 0.3333, 0.2374], ["N", 0.6667, 0.6667, 0.2374], ["N", 0.8333, 1.0, 0.2374], ["N", 0.6667, 0.1667, 0.2374], ["N", 0.8333, 0.5, 0.2374], ["N", 0.0, 0.8333, 0.2374], ["N", 1.0, 0.3333, 0.2374], ["H", 0.3333, 1.0, 0.2594], ["H", 0.1667, 0.1667, 0.2594], ["H", 0.3333, 0.5, 0.2594], ["H", 0.5, 0.8333, 0.2594], ["H", 0.6667, 0.6667, 0.2594], ["H", 0.6667, 0.1667, 0.2594], ["H", 0.8333, 0.5, 0.2594], ["H", 0.0, 0.8333, 0.2594], ["H", 1.0, 0.3333, 0.2594], ["N", 0.3729, 0.6937, 0.6494], ["O", 0.6794, 0.3255, 0.9619], ["Ta", 0.4376, 0.8691, 0.6716], ["O", 0.117, 0.1008, 0.908], ["Ti", 0.8014, 0.3062, 0.9422], ["O", 0.564, 0.9355, 0.7688], ["N", 0.9963, 0.8314, 0.8042], ["Ta", 0.0982, 0.3747, 0.8666], ["O", 0.4423, 0.4782, 0.6437], ["O", 0.8589, 0.0097, 0.6917], ["Ti", 0.705, 0.6853, 0.7378], ["O", 0.5797, 0.0704, 0.6915], ["O", 0.6785, 0.8255, 0.9575], ["O", 0.0185, 0.0146, 0.8511], ["Ti", 0.1734, 0.72, 0.8465], ["O", 0.3719, 0.2947, 0.7505], ["O", 0.6185, 0.3368, 0.7847], ["N", 0.3723, 0.4967, 0.7053], ["O", 0.3133, 0.1541, 0.9597], ["Ta", 0.4086, 0.218, 0.7835], ["Ta", 0.8384, 0.8448, 0.6675], ["N", 0.9955, 0.8319, 0.9139], ["N", 0.2008, 0.0942, 0.7951], ["N", 0.5033, 0.9648, 0.9608], ["Ti", 0.9936, 0.3565, 0.6593], ["O", 0.8064, 0.9642, 0.9108], ["Ta", 0.2154, 0.9037, 0.795], ["O", 0.832, 0.6626, 0.9614], ["O", 0.15, 0.5075, 0.6855], ["Ti", 0.8505, 0.6624, 0.7885], ["O", 0.5657, 0.1168, 0.8643], ["O", 0.981, 0.4498, 0.9603], ["O", 0.3253, 0.8113, 0.8681], ["N", 0.2375, 0.9535, 0.8398], ["Ta", 0.0658, 0.4938, 0.7217], ["O", 0.0024, 0.6662, 0.8671], ["Ta", 0.7457, 0.0375, 0.7901], ["O", 0.2079, 0.7377, 0.8075], ["O", 0.1484, 0.23, 0.6862], ["Ti", 0.7497, 0.3572, 0.8126], ["N", 0.0513, 0.9049, 0.6896], ["O", 0.8508, 0.7153, 0.6435], ["N", 0.9024, 0.2648, 0.8637], ["Ta", 0.2326, 0.1438, 0.839], ["O", 0.1798, 0.3778, 0.962], ["Ta", 0.9493, 0.1522, 0.7173], ["O", 0.8729, 0.1971, 0.6415], ["O", 0.582, 0.1716, 0.743], ["Ti", 0.6958, 0.5775, 0.8634], ["O", 0.7424, 0.5516, 0.7521], ["Ti", 0.1521, 0.4942, 0.9414], ["O", 0.1217, 0.3482, 0.7348], ["Ta", 0.7517, 0.274, 0.8794], ["O", 0.4656, 0.9868, 0.6408], ["O", 0.5329, 0.5281, 0.8638], ["O", 0.5172, 0.832, 0.7106], ["Ti", 0.2561, 0.3068, 0.7221], ["O", 0.2008, 0.8647, 0.9602], ["O", 0.1824, 0.2856, 0.848], ["Ta", 0.1669, 0.011, 0.9389], ["O", 0.5441, 0.5332, 0.9591], ["O", 0.7031, 0.898, 0.8199], ["Ta", 0.613, 0.0286, 0.7327], ["O", 0.0014, 0.0122, 0.6443], ["O", 0.8035, 0.1444, 0.9606], ["O", 0.7196, 0.3996, 0.8513], ["N", 0.2852, 0.8533, 0.6914], ["O", 0.1305, 0.6595, 0.9203], ["Ta", 0.028, 0.9798, 0.7667], ["O", 0.8102, 0.7949, 0.8648], ["Ta", 0.9625, 0.64, 0.9061], ["O", 0.5354, 0.6542, 0.7549], ["O", 0.0013, 0.6252, 0.7114], ["O", 0.7417, 0.6031, 0.9051], ["O", 0.3061, 0.6645, 0.9584], ["O", 0.8827, 0.4, 0.7444], ["O", 0.9643, 0.4825, 0.6422], ["O", 0.3128, 0.9704, 0.9121], ["Ta", 0.8605, 0.8722, 0.8263], ["O", 0.4047, 0.0438, 0.7862], ["Ta", 0.1734, 0.0804, 0.6708], ["O", 0.2625, 0.0771, 0.6371], ["Ta", 0.9471, 0.9485, 0.893], ["N", 0.143, 0.8824, 0.7541], ["O", 0.3414, 0.1661, 0.8727], ["Ta", 0.1263, 0.8166, 0.7134], ["N", 0.8437, 0.4256, 0.9078], ["O", 0.36, 0.1768, 0.6896], ["O", 0.8887, 0.5243, 0.8], ["O", 0.9302, 0.0428, 0.7959], ["Ta", 0.3561, 0.8433, 0.9371], ["Ta", 0.4038, 0.6507, 0.7295], ["O", 0.703, 0.154, 0.9138], ["O", 0.1495, 0.54, 0.8479], ["Ti", 0.6953, 0.6605, 0.9414], ["Ti", 0.6658, 0.9766, 0.9356], ["O", 0.0271, 0.9917, 0.9631], ["O", 0.699, 0.8513, 0.6451], ["N", 0.0842, 0.1082, 0.7361], ["N", 0.8004, 0.0955, 0.7458], ["O", 0.4105, 0.2846, 0.8208], ["O", 0.7386, 0.7282, 0.6996], ["N", 0.2303, 0.6274, 0.7417], ["O", 0.6076, 0.2909, 0.6453], ["N", 0.7613, 0.1968, 0.8059], ["Ti", 0.5475, 0.2244, 0.6802], ["Ti", 0.3214, 0.5108, 0.6637], ["O", 0.1636, 0.3848, 0.6401], ["O", 0.9243, 0.2958, 0.6979], ["O", 0.661, 0.3653, 0.7043], ["O", 0.5048, 0.8616, 0.9132], ["Ti", 0.7126, 0.3715, 0.7419], ["Ta", 0.3756, 0.0103, 0.8719], ["O", 0.1458, 0.4208, 0.9053], ["O", 0.7418, 0.6608, 0.8183], ["N", 0.8388, 0.8164, 0.7601]]}, "structure_after_r2scan": {"lattice_angstrom": [[9.567, 5.524, 0.0], [-9.567, 5.524, 0.0], [0.0, 0.0, 46.449]], "sites_fractional": [["Ga", 0.9942, 0.4995, 0.6039], ["Ga", 0.1694, 0.8386, 0.5981], ["Ga", 0.0009, 0.0058, 0.604], ["Ga", 0.1665, 0.3416, 0.6013], ["Ga", 0.3413, 0.6725, 0.6077], ["Ga", 0.3301, 0.1642, 0.6028], ["Ga", 0.4941, 0.498, 0.6053], ["Ga", 0.6694, 0.8348, 0.6056], ["Ga", 0.5009, 0.0015, 0.6022], ["Ga", 0.6598, 0.3291, 0.6075], ["Ga", 0.8322, 0.6681, 0.6051], ["Ga", 0.836, 0.1692, 0.6036], ["N", 0.1689, 0.6687, 0.5922], ["N", 0.3356, 0.0018, 0.5878], ["N", 0.1662, 0.1718, 0.59], ["N", 0.335, 0.5078, 0.5895], ["N", 0.5038, 0.835, 0.5907], ["N", 0.4971, 0.3323, 0.5912], ["N", 0.6638, 0.6651, 0.5914], ["N", 0.8335, 0.0005, 0.5901], ["N", 0.6677, 0.1696, 0.5909], ["N", 0.8255, 0.4987, 0.5915], ["N", 0.0009, 0.8368, 0.5902], ["N", 0.9986, 0.3375, 0.5883], ["Ga", 0.1677, 0.6651, 0.5486], ["Ga", 0.3348, 0.0012, 0.5466], ["Ga", 0.1664, 0.1674, 0.548], ["Ga", 0.3344, 0.5018, 0.5482], ["Ga", 0.5006, 0.8326, 0.5487], ["Ga", 0.5005, 0.334, 0.5489], ["Ga", 0.6656, 0.6664, 0.5491], ["Ga", 0.8327, 0.9999, 0.5484], ["Ga", 0.6675, 0.1681, 0.5487], ["Ga", 0.8311, 0.4992, 0.5491], ["Ga", 0.9986, 0.8336, 0.5478], ["Ga", 0.9995, 0.3335, 0.5475], ["N", 0.0, 0.5, 0.5344], ["N", 0.1667, 0.8333, 0.5344], ["N", 0.0, 0.0, 0.5344], ["N", 0.1667, 0.3333, 0.5344], ["N", 0.3333, 0.6667, 0.5344], ["N", 0.3333, 0.1667, 0.5344], ["N", 0.5, 0.5, 0.5344], ["N", 0.6667, 0.8333, 0.5344], ["N", 0.5, 0.0, 0.5344], ["N", 0.6667, 0.3333, 0.5344], ["N", 0.8333, 0.6667, 0.5344], ["N", 0.8333, 0.1667, 0.5344], ["Ga", 0.0, 0.5, 0.4922], ["Ga", 0.1667, 0.8333, 0.4922], ["Ga", 0.0, 0.0, 0.4922], ["Ga", 0.1667, 0.3333, 0.4922], ["Ga", 0.3333, 0.6667, 0.4922], ["Ga", 0.3333, 0.1667, 0.4922], ["Ga", 0.5, 0.5, 0.4922], ["Ga", 0.6667, 0.8333, 0.4922], ["Ga", 0.5, 0.0, 0.4922], ["Ga", 0.6667, 0.3333, 0.4922], ["Ga", 0.8333, 0.6667, 0.4922], ["Ga", 0.8333, 0.1667, 0.4922], ["N", 0.1667, 0.6667, 0.4784], ["N", 0.3333, 1.0, 0.4784], ["N", 0.1667, 0.1667, 0.4784], ["N", 0.3333, 0.5, 0.4784], ["N", 0.5, 0.8333, 0.4784], ["N", 0.5, 0.3333, 0.4784], ["N", 0.6667, 0.6667, 0.4784], ["N", 0.8333, 1.0, 0.4784], ["N", 0.6667, 0.1667, 0.4784], ["N", 0.8333, 0.5, 0.4784], ["N", 0.0, 0.8333, 0.4784], ["N", 1.0, 0.3333, 0.4784], ["Ga", 0.1667, 0.6667, 0.4363], ["Ga", 0.3333, 1.0, 0.4363], ["Ga", 0.1667, 0.1667, 0.4363], ["Ga", 0.3333, 0.5, 0.4363], ["Ga", 0.5, 0.8333, 0.4363], ["Ga", 0.5, 0.3333, 0.4363], ["Ga", 0.6667, 0.6667, 0.4363], ["Ga", 0.8333, 1.0, 0.4363], ["Ga", 0.6667, 0.1667, 0.4363], ["Ga", 0.8333, 0.5, 0.4363], ["Ga", 0.0, 0.8333, 0.4363], ["Ga", 1.0, 0.3333, 0.4363], ["N", 0.0, 0.5, 0.4225], ["N", 0.1667, 0.8333, 0.4225], ["N", 0.0, 0.0, 0.4225], ["N", 0.1667, 0.3333, 0.4225], ["N", 0.3333, 0.6667, 0.4225], ["N", 0.3333, 0.1667, 0.4225], ["N", 0.5, 0.5, 0.4225], ["N", 0.6667, 0.8333, 0.4225], ["N", 0.5, 0.0, 0.4225], ["N", 0.6667, 0.3333, 0.4225], ["N", 0.8333, 0.6667, 0.4225], ["N", 0.8333, 0.1667, 0.4225], ["Ga", 0.0, 0.5, 0.3804], ["Ga", 0.1667, 0.8333, 0.3804], ["Ga", 0.0, 0.0, 0.3804], ["Ga", 0.1667, 0.3333, 0.3804], ["Ga", 0.3333, 0.6667, 0.3804], ["Ga", 0.3333, 0.1667, 0.3804], ["Ga", 0.5, 0.5, 0.3804], ["Ga", 0.6667, 0.8333, 0.3804], ["Ga", 0.5, 0.0, 0.3804], ["Ga", 0.6667, 0.3333, 0.3804], ["Ga", 0.8333, 0.6667, 0.3804], ["Ga", 0.8333, 0.1667, 0.3804], ["N", 0.1667, 0.6667, 0.3666], ["N", 0.3333, 1.0, 0.3666], ["N", 0.1667, 0.1667, 0.3666], ["N", 0.3333, 0.5, 0.3666], ["N", 0.5, 0.8333, 0.3666], ["N", 0.5, 0.3333, 0.3666], ["N", 0.6667, 0.6667, 0.3666], ["N", 0.8333, 1.0, 0.3666], ["N", 0.6667, 0.1667, 0.3666], ["N", 0.8333, 0.5, 0.3666], ["N", 0.0, 0.8333, 0.3666], ["N", 1.0, 0.3333, 0.3666], ["H", 0.3333, 1.0, 0.3447], ["H", 0.1667, 0.1667, 0.3447], ["H", 0.3333, 0.5, 0.3447], ["H", 0.5, 0.8333, 0.3447], ["H", 0.6667, 0.6667, 0.3447], ["H", 0.6667, 0.1667, 0.3447], ["H", 0.8333, 0.5, 0.3447], ["H", 0.0, 0.8333, 0.3447], ["H", 1.0, 0.3333, 0.3447], ["Ga", 0.9958, 0.4919, 0.0008], ["Ga", 0.1694, 0.835, 0.9999], ["Ga", 0.0014, 0.9983, 0.0016], ["Ga", 0.1678, 0.3336, 0.0006], ["Ga", 0.3338, 0.665, 0.9997], ["Ga", 0.333, 0.1656, 0.9992], ["Ga", 0.5046, 0.5015, 0.9983], ["Ga", 0.6669, 0.8295, 0.9986], ["Ga", 0.5013, 0.9987, 0.0003], ["Ga", 0.6649, 0.33, 0.0013], ["Ga", 0.8357, 0.6653, 0.0013], ["Ga", 0.8303, 0.1606, 0.0004], ["N", 0.1644, 0.6631, 0.0128], ["N", 0.3355, 0.001, 0.0141], ["N", 0.1682, 0.1682, 0.014], ["N", 0.338, 0.5012, 0.0132], ["N", 0.5006, 0.8288, 0.0136], ["N", 0.4989, 0.3331, 0.0129], ["N", 0.6689, 0.6664, 0.014], ["N", 0.8323, 0.9955, 0.0135], ["N", 0.666, 0.1641, 0.0147], ["N", 0.8335, 0.4974, 0.0142], ["N", 0.0026, 0.8311, 0.0144], ["N", 0.9978, 0.3273, 0.0144], ["Ga", 0.1665, 0.6665, 0.0555], ["Ga", 0.334, 0.0006, 0.0558], ["Ga", 0.1674, 0.1673, 0.0559], ["Ga", 0.3347, 0.5007, 0.0554], ["Ga", 0.5004, 0.8326, 0.0556], ["Ga", 0.4994, 0.3335, 0.0554], ["Ga", 0.6665, 0.6669, 0.0557], ["Ga", 0.8327, 0.9991, 0.0557], ["Ga", 0.6664, 0.166, 0.0562], ["Ga", 0.8335, 0.4998, 0.0561], ["Ga", 0.0006, 0.8328, 0.0561], ["Ga", 0.9995, 0.3321, 0.0561], ["N", 0.0, 0.5, 0.0697], ["N", 0.1667, 0.8333, 0.0697], ["N", 0.0, 0.0, 0.0697], ["N", 0.1667, 0.3333, 0.0697], ["N", 0.3333, 0.6667, 0.0697], ["N", 0.3333, 0.1667, 0.0697], ["N", 0.5, 0.5, 0.0697], ["N", 0.6667, 0.8333, 0.0697], ["N", 0.5, 0.0, 0.0697], ["N", 0.6667, 0.3333, 0.0697], ["N", 0.8333, 0.6667, 0.0697], ["N", 0.8333, 0.1667, 0.0697], ["Ga", 0.0, 0.5, 0.1118], ["Ga", 0.1667, 0.8333, 0.1118], ["Ga", 0.0, 0.0, 0.1118], ["Ga", 0.1667, 0.3333, 0.1118], ["Ga", 0.3333, 0.6667, 0.1118], ["Ga", 0.3333, 0.1667, 0.1118], ["Ga", 0.5, 0.5, 0.1118], ["Ga", 0.6667, 0.8333, 0.1118], ["Ga", 0.5, 0.0, 0.1118], ["Ga", 0.6667, 0.3333, 0.1118], ["Ga", 0.8333, 0.6667, 0.1118], ["Ga", 0.8333, 0.1667, 0.1118], ["N", 0.1667, 0.6667, 0.1256], ["N", 0.3333, 1.0, 0.1256], ["N", 0.1667, 0.1667, 0.1256], ["N", 0.3333, 0.5, 0.1256], ["N", 0.5, 0.8333, 0.1256], ["N", 0.5, 0.3333, 0.1256], ["N", 0.6667, 0.6667, 0.1256], ["N", 0.8333, 1.0, 0.1256], ["N", 0.6667, 0.1667, 0.1256], ["N", 0.8333, 0.5, 0.1256], ["N", 0.0, 0.8333, 0.1256], ["N", 1.0, 0.3333, 0.1256], ["Ga", 0.1667, 0.6667, 0.1677], ["Ga", 0.3333, 1.0, 0.1677], ["Ga", 0.1667, 0.1667, 0.1677], ["Ga", 0.3333, 0.5, 0.1677], ["Ga", 0.5, 0.8333, 0.1677], ["Ga", 0.5, 0.3333, 0.1677], ["Ga", 0.6667, 0.6667, 0.1677], ["Ga", 0.8333, 1.0, 0.1677], ["Ga", 0.6667, 0.1667, 0.1677], ["Ga", 0.8333, 0.5, 0.1677], ["Ga", 0.0, 0.8333, 0.1677], ["Ga", 1.0, 0.3333, 0.1677], ["N", 0.0, 0.5, 0.1815], ["N", 0.1667, 0.8333, 0.1815], ["N", 0.0, 0.0, 0.1815], ["N", 0.1667, 0.3333, 0.1815], ["N", 0.3333, 0.6667, 0.1815], ["N", 0.3333, 0.1667, 0.1815], ["N", 0.5, 0.5, 0.1815], ["N", 0.6667, 0.8333, 0.1815], ["N", 0.5, 0.0, 0.1815], ["N", 0.6667, 0.3333, 0.1815], ["N", 0.8333, 0.6667, 0.1815], ["N", 0.8333, 0.1667, 0.1815], ["Ga", 0.0, 0.5, 0.2237], ["Ga", 0.1667, 0.8333, 0.2237], ["Ga", 0.0, 0.0, 0.2237], ["Ga", 0.1667, 0.3333, 0.2237], ["Ga", 0.3333, 0.6667, 0.2237], ["Ga", 0.3333, 0.1667, 0.2237], ["Ga", 0.5, 0.5, 0.2237], ["Ga", 0.6667, 0.8333, 0.2237], ["Ga", 0.5, 0.0, 0.2237], ["Ga", 0.6667, 0.3333, 0.2237], ["Ga", 0.8333, 0.6667, 0.2237], ["Ga", 0.8333, 0.1667, 0.2237], ["N", 0.1667, 0.6667, 0.2374], ["N", 0.3333, 1.0, 0.2374], ["N", 0.1667, 0.1667, 0.2374], ["N", 0.3333, 0.5, 0.2374], ["N", 0.5, 0.8333, 0.2374], ["N", 0.5, 0.3333, 0.2374], ["N", 0.6667, 0.6667, 0.2374], ["N", 0.8333, 1.0, 0.2374], ["N", 0.6667, 0.1667, 0.2374], ["N", 0.8333, 0.5, 0.2374], ["N", 0.0, 0.8333, 0.2374], ["N", 1.0, 0.3333, 0.2374], ["H", 0.3333, 1.0, 0.2594], ["H", 0.1667, 0.1667, 0.2594], ["H", 0.3333, 0.5, 0.2594], ["H", 0.5, 0.8333, 0.2594], ["H", 0.6667, 0.6667, 0.2594], ["H", 0.6667, 0.1667, 0.2594], ["H", 0.8333, 0.5, 0.2594], ["H", 0.0, 0.8333, 0.2594], ["H", 1.0, 0.3333, 0.2594], ["N", 0.3724, 0.6892, 0.6493], ["O", 0.6771, 0.3251, 0.962], ["Ta", 0.4375, 0.8663, 0.6716], ["O", 0.1113, 0.0974, 0.9081], ["Ti", 0.7983, 0.303, 0.9424], ["O", 0.5666, 0.9275, 0.7679], ["N", 0.0001, 0.8249, 0.8046], ["Ta", 0.0964, 0.3706, 0.867], ["O", 0.4426, 0.4732, 0.6433], ["O", 0.861, 0.0026, 0.6914], ["Ti", 0.7127, 0.6771, 0.7379], ["O", 0.574, 0.0682, 0.6915], ["O", 0.6748, 0.8235, 0.9579], ["O", 0.0171, 0.0079, 0.8509], ["Ti", 0.1729, 0.7165, 0.8468], ["O", 0.3796, 0.296, 0.7504], ["O", 0.6208, 0.3316, 0.7847], ["N", 0.3758, 0.4861, 0.7043], ["O", 0.3106, 0.1523, 0.9597], ["Ta", 0.4098, 0.2156, 0.7836], ["Ta", 0.8376, 0.8373, 0.6675], ["N", 0.9928, 0.8299, 0.9138], ["N", 0.2027, 0.091, 0.7948], ["N", 0.499, 0.9635, 0.9608], ["Ti", 0.9939, 0.3523, 0.6595], ["O", 0.8011, 0.9586, 0.9111], ["Ta", 0.2194, 0.8994, 0.7949], ["O", 0.8292, 0.6626, 0.9615], ["O", 0.1529, 0.5027, 0.6855], ["Ti", 0.8569, 0.6541, 0.7889], ["O", 0.5625, 0.1115, 0.8648], ["O", 0.9771, 0.4477, 0.9606], ["O", 0.3181, 0.8063, 0.8701], ["N", 0.2392, 0.9511, 0.8395], ["Ta", 0.0738, 0.4844, 0.7225], ["O", 0.0001, 0.6635, 0.8675], ["Ta", 0.7479, 0.0296, 0.7895], ["O", 0.2142, 0.7361, 0.8079], ["O", 0.1414, 0.2206, 0.6849], ["Ti", 0.7496, 0.3475, 0.8125], ["N", 0.0469, 0.893, 0.6887], ["O", 0.8494, 0.7075, 0.6434], ["N", 0.9008, 0.256, 0.8649], ["Ta", 0.2322, 0.1423, 0.8387], ["O", 0.1759, 0.3772, 0.9623], ["Ta", 0.9558, 0.1477, 0.7168], ["O", 0.8721, 0.1932, 0.6417], ["O", 0.5929, 0.1668, 0.7435], ["Ti", 0.6957, 0.5746, 0.8631], ["O", 0.7527, 0.5459, 0.7526], ["Ti", 0.1491, 0.4935, 0.9413], ["O", 0.1241, 0.3355, 0.733], ["Ta", 0.7501, 0.2689, 0.8793], ["O", 0.4619, 0.9793, 0.6404], ["O", 0.5337, 0.5296, 0.8636], ["O", 0.5185, 0.8266, 0.7094], ["Ti", 0.2699, 0.2977, 0.7194], ["O", 0.1968, 0.863, 0.9603], ["O", 0.1793, 0.2801, 0.8482], ["Ta", 0.1644, 0.011, 0.9386], ["O", 0.5421, 0.5322, 0.959], ["O", 0.7032, 0.8882, 0.8187], ["Ta", 0.6172, 0.0205, 0.7321], ["O", 0.0027, 0.0054, 0.6439], ["O", 0.8015, 0.1428, 0.9608], ["O", 0.7197, 0.3927, 0.8514], ["N", 0.2865, 0.852, 0.6918], ["O", 0.1253, 0.6562, 0.9211], ["Ta", 0.0337, 0.9765, 0.7664], ["O", 0.8085, 0.79, 0.8648], ["Ta", 0.958, 0.6367, 0.9062], ["O", 0.5424, 0.6443, 0.7539], ["O", 0.0094, 0.6188, 0.7129], ["O", 0.7404, 0.5994, 0.9052], ["O", 0.3033, 0.6636, 0.9588], ["O", 0.8893, 0.3922, 0.7449], ["O", 0.9659, 0.4798, 0.6426], ["O", 0.3102, 0.9707, 0.9126], ["Ta", 0.8617, 0.8652, 0.8259], ["O", 0.4078, 0.0421, 0.7861], ["Ta", 0.1691, 0.0726, 0.6707], ["O", 0.2735, 0.0842, 0.6385], ["Ta", 0.9429, 0.9449, 0.8926], ["N", 0.1455, 0.8768, 0.7542], ["O", 0.3366, 0.1616, 0.8729], ["Ta", 0.1253, 0.8108, 0.7134], ["N", 0.8424, 0.421, 0.9077], ["O", 0.3533, 0.1829, 0.6925], ["O", 0.8915, 0.5137, 0.8005], ["O", 0.9323, 0.0349, 0.7957], ["Ta", 0.3524, 0.8421, 0.937], ["Ta", 0.4123, 0.6434, 0.7284], ["O", 0.6997, 0.1501, 0.9142], ["O", 0.143, 0.5341, 0.8483], ["Ti", 0.6931, 0.6591, 0.9411], ["Ti", 0.6635, 0.9748, 0.935], ["O", 0.0249, 0.9905, 0.9631], ["O", 0.6986, 0.8455, 0.6451], ["N", 0.088, 0.098, 0.7351], ["N", 0.8045, 0.0859, 0.7453], ["O", 0.4113, 0.2799, 0.8211], ["O", 0.7382, 0.7203, 0.6996], ["N", 0.241, 0.6139, 0.7427], ["O", 0.6038, 0.2849, 0.646], ["N", 0.762, 0.1885, 0.8057], ["Ti", 0.5434, 0.2224, 0.6812], ["Ti", 0.3221, 0.5065, 0.6632], ["O", 0.1631, 0.3813, 0.6399], ["O", 0.9263, 0.2906, 0.6979], ["O", 0.6611, 0.3602, 0.7046], ["O", 0.5014, 0.8588, 0.9135], ["Ti", 0.7189, 0.364, 0.7424], ["Ta", 0.3725, 0.0073, 0.8721], ["O", 0.1459, 0.4193, 0.9057], ["O", 0.7469, 0.6537, 0.8186], ["N", 0.8431, 0.8088, 0.7608]]}, "definitions": "The barrier for holes is the channel's valence edge less the insulator's, and that for electrons is the insulator's conduction edge less the channel's. By our own rule, the glass's valence edge passes over one filled level for every 20 anions, which in oxides usually puts it 0.2 to 0.7 eV under the highest, and with nitrogen can put it further. Its conduction edge passes over up to as many empty levels that are spread over fewer than ten atoms.", "run_times": ["r²SCAN and HSE06 on the channel's crystal (4 atoms): 11 s on 16 vCPUs (Intel Xeon).", "melt, quench and vibrations of the glass with PET-MAD, 6 runs (102 atoms): 1,870 to 2,064 s each on 4 vCPUs (AMD EPYC).", "r²SCAN relaxation of the glass in the DFT code, 6 runs (102 atoms): 342 to 1,065 s each on 16 vCPUs (Intel Xeon).", "levels of the glass in the DFT code, once with HSE06 and twice with dielectric-dependent PBE0, 6 runs (102 atoms): 423 to 748 s each on 16 vCPUs (Intel Xeon).", "melt and quench of the insulator on the channel with PET-MAD, 10 runs (284 atoms): 1,243 to 2,596 s each on 16 vCPUs (AMD EPYC).", "r²SCAN relaxation of the stack in the DFT code, 10 runs (374 atoms): 586 to 868 s each on 16 vCPUs (Intel Xeon)."]}